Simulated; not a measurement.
{"formula": "MnAu6Sn", "space_group": "P4/mmm", "property": "Bader charges", "method": {"name": "r²SCAN, with Bader's analysis of the density", "program": "our DFT code", "known_error": "In our tests on over 100 crystals, our DFT code's and VASP's mean charges of an element differed by 0.01 e in the median, and by about 0.3 e at most, in perchlorates, where our DFT code's match a calculation with all the electrons."}, "notes": ["Sites are numbered by element in the order of the structure's list, and are given only where an element's atoms differ by 0.05 e or more.", "A Bader charge is not an oxidation state: in a salt it's usually smaller, and in an alloy it also counts how the atoms share the space.", "Our own script averages the atoms' charges, and gives any maximum of the density on a bond between two like atoms of a non-metal or metalloid to those atoms.", "Electrons between the atoms, as in an electride, count as an atom's unless the density has a maximum there.", "The values leave out spin–orbit coupling.", "The remaining notes are on the crystal's structure and ground state.", "r²SCAN can give a metal moments that are too large, or that the real one lacks, and can choose the wrong order."], "values": {"mean_charges_e": {"Mn": 1.1, "Au": -0.31, "Sn": 0.75}, "charges_of_unlike_sites_e": {"Au1": -0.28, "Au2": -0.35, "Au3": -0.3}, "mean_basin_volumes_Å3": {"Mn": 11.1, "Au": 19.3, "Sn": 17.7}}, "structure": {"cell": {"a": 4.128, "c": 8.482}, "sites": [["Mn", "1a", 0, 0, 0], ["Au", "1c", 0.5, 0.5, 0], ["Au", "1d", 0.5, 0.5, 0.5], ["Au", "4i", 0, 0.5, 0.2349], ["Sn", "1b", 0, 0, 0.5]], "relaxed_in": "r²SCAN", "starting_structure": "a calculated one from the Alexandria database"}, "ground_state": {"method": "r²SCAN", "program": "our DFT code", "energy_above_hull_meV_per_atom": 77, "magnetic_order": "antiferromagnetic"}, "run_times": {"this_property": ["Our DFT code, r²SCAN single point with Bader charges (16 atoms, 288 k-points, spin-polarised): 70 s on 16 vCPUs (AMD EPYC)."]}}